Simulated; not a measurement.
{"formula": "AgBi2F12", "space_group": "P-1", "property": "surface energy and band edges", "of": {"face": "(0 0 1)", "termination": "F, with F at 0.70 Å and BiF at 1.57 Å beneath it as cut"}, "method": {"name": "r²SCAN+rVV10 on a slab, with HSE06 for the band edges that are marked so", "program": "dft", "known_error": "Magnets with a gap are untested, and on ten faces of other crystals ionisation energies were on average 0.8 eV too low in r²SCAN and 0.4 eV off in HSE06, and up to 1.7 and 1.1 too low."}, "notes": ["The slab was started in the crystal's magnetic order, and no other was tried at the face.", "Layers, chains or molecules can stay where the learned potential left them, with forces under the limit, so the outer atoms' moves are unsure.", "The moments are sizes, for each element's outermost atoms, however deep those lie. Each is within a sphere whose radius is about 0.4 of its atom's shortest bond, so a change in that bond at the face changes the value by that alone.", "The cut breaks no bond between nearest neighbours.", "The slab's atoms weren't shaken in DFT, so any distortion that orders the orbitals at the face may have been missed. In our tests with a U on six faces whose ions have a choice of orbitals, shaking lowered two surface energies, by 12 and 23%.", "The slab is bare and stoichiometric. A learned potential (PET-OMat) chose its cut and starting positions, from which r²SCAN+rVV10 relaxed it, with its middle held. A reconstruction may have been missed.", "The remaining notes are on the crystal's structure and ground state.", "Without a U, the gap in r²SCAN+rVV10 of a compound with moments on an open d shell can be several times too narrow.", "r²SCAN+rVV10 can choose the wrong magnetic order, or give one to a crystal that really has none."], "structure": {"cell": {"a": 5.022, "b": 5.493, "c": 8.687, "alpha": 76.87, "beta": 89.71, "gamma": 66.81}, "sites": [["Ag", "1a", 0, 0, 0], ["Bi", "2i", 0.2293, 0.5283, 0.7188], ["F", "2i", 0.1854, 0.2384, 0.2785], ["F", "2i", 0.1668, 0.2657, 0.6167], ["F", "2i", 0.1946, 0.2806, 0.9344], ["F", "2i", 0.2959, 0.7486, 0.8712], ["F", "2i", 0.3133, 0.7605, 0.5342], ["F", "2i", 0.3457, 0.7027, 0.2207]], "relaxed_in": "r²SCAN+rVV10", "starting_structure": "a measured one from the Crystallography Open Database", "slab": {"atoms": 90, "thickness_A": 25.3, "surface_cell": {"a": 5.8, "b": 8.78, "gamma": 95.6}}}, "values": {"surface_energy_J_per_m2": 0.16, "cleavage_energy_meV_per_A2": 20.3, "ionisation_energy_eV": 9.85, "electron_affinity_eV": 8.78, "ionisation_energy_hse06_eV": 11.06, "electron_affinity_hse06_eV": 8.21, "gap_at_face_eV": 1.07, "tensile_surface_stress_averaged_over_directions_N_per_m": 0.0, "outer_atoms_move_out_from_slab_middle_A": {"F": 0.04}, "moment_within_spheres_of_topmost_atoms_μB": {"Ag": 0.6}, "their_moment_within_spheres_in_the_crystal_μB": {"Ag": 0.6}}, "ground_state": {"method": "r²SCAN+rVV10", "program": "dft", "energy_above_hull_meV_per_atom": 0, "magnetic_order": "antiferromagnetic"}, "notes_on_the_results": {"notes": ["The values leave out spin–orbit coupling, which takes the crystal's gap from 1.07 to 1.06 eV, and can move both band edges.", "The remaining notes are on the crystal's structure and ground state.", "Its volume ends 6% smaller than in the measured structure from which it began. The calculation leaves out thermal and zero-point expansion."]}, "run_times": {"this_property": ["The learned potential PET-OMat, first guess at the structure, which DFT may not use (30 atoms): 9 s on 4 vCPUs (Intel Xeon).", "The learned potential PET-OMat, screening and relaxations of candidate slabs, 4 runs: from 3.5 min (at most 96 atoms, 1 face) to 10 min (at most 96 atoms, 11 faces) on 16 vCPUs (AMD EPYC), summing to 25 min.", "r²SCAN+rVV10 relaxation in a fixed cell, 6 runs (spin-polarised, cell with vacuum): from 42 s (60 atoms, 6 k-points, 7 steps) to 4.5 min (150 atoms, 4 k-points, 6 steps) on 16 vCPUs (AMD EPYC), summing to 16 min.", "r²SCAN+rVV10 single point, 12 runs (spin-polarised): from 13 s (30 atoms, 28 k-points) to 3.0 min (150 atoms, 6 k-points, cell with vacuum) on 16 vCPUs (AMD EPYC), summing to 14 min.", "r²SCAN+rVV10 single point with band energies, 4 runs (spin-polarised): from 13 s (30 atoms, 16 k-points, bands at 1 k-point) to 5.4 min (150 atoms, 4 k-points, bands at 14 k-points, cell with vacuum) on 16 vCPUs (AMD EPYC), summing to 14 min.", "HSE06 single point with band energies (30 atoms, 16 k-points, bands at 2 k-points, spin-polarised): 77 s on 16 vCPUs (AMD EPYC).", "HSE06 single point (60 atoms, 6 k-points, spin-polarised, cell with vacuum): 50 min on 16 vCPUs (AMD EPYC).", "HSE06 single point (90 atoms, 4 k-points, spin-polarised, cell with vacuum): 4.0 h on 32 vCPUs (Intel Xeon).", "HSE06 single point, unfinished (90 atoms, 4 k-points, spin-polarised, cell with vacuum): 5.0 h on 32 vCPUs (AMD EPYC).", "Together these used 320 vCPU-hours.", "These runs were for 3 cuts of its faces together."]}}